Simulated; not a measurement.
{"material": "amorphous Al₀.₆Hf₀.₄O₁.₄₆N₀.₁₆ on GaN", "family": "amorphous insulators on GaN and silicon carbide", "design": {"channel": "GaN", "host": "Al", "guest": "Hf", "share": 0.4, "nitrogen": 0.1}, "what": "one periodic stack of amorphous Al₀.₆Hf₀.₄O₁.₄₆N₀.₁₆ and GaN(0001), with two interfaces", "formula": "Al27Ga120Hf18H18N127O75", "method": "Quenched from the melt with the learned potential PET-MAD, and partly relaxed in r²SCAN with the channel's inner planes held. The barriers use this stack's line-up, HSE06 edges for the channel, and dielectric-dependent PBE0 edges for the vibrating glass. The channel is two mirrored halves, whose backs are capped with hydrogen and face each other across a gap.", "check_against_measurements": {"summary": "Barriers for holes were compared with 18 photoemission values from three groups, mostly of simple oxides on GaN. A change of insulator within one group's values was 0.63 eV off, against 1.03 eV for predicting no change, but among the metal oxides alone it was hardly better than predicting no change. Barriers for electrons failed the same check (1.6 eV off, no better than no change), and oxynitrides, the interface's own dipole and the other properties are unchecked.", "properties": {"barrier for holes": {"bar": "missed, with an error in a change of 0.63 eV, where 0.5 was allowed and predicting no change gives 1.03", "least_change_taken_as_resolved": "0.65 eV"}}, "failed": {"barrier for electrons": "an error in a change of 1.63 eV, against a bar of 0.50 and 1.60 for predicting no change"}}, "known_limit": "Against 12 measured cases on GaN and SiC, ten of this method's conduction edges were within about 0.8 eV, as often high as low. MgO's was about 3 eV too low, and that of an oxide of Al and Ti 1.5 eV too high. So a change in the barrier for electrons between insulators was no better than predicting none.", "caveats": ["By our own rule, a cell is partly crystallised if its cations' strongest Bragg peak is over half a perfect crystal's. Glassy ones have 0.15 to 0.4 of it, and some lie between.", "The hybrid's gaps of these glasses can miss those of real films by about 2 eV either way. Silica's is 9.9 eV against a measured 8.9 (Afanas'ev and Stesmans, 2000), and MgO's barriers on GaN are 2.3 eV for holes and 0.1 for electrons, against a measured 1.2 and 2.8 (Supardan and colleagues, 2019)."], "against_photoemission": "This very pair wasn't compared. In the check's Al₂O₃ on GaN, the insulator's conduction edge over the channel's valence edge is 0.13 eV above the median of 3 series of measurements (whose values span 0.8 eV), and the barrier for holes is within 0.1 eV of the median of 2 series of measurements (whose values span 0.8 eV). In the check's Al₀.₆₄Ti₀.₃₆O₁.₆₈ on GaN, the insulator's conduction edge over the channel's valence edge is 1.55 eV above one group's measured value, and the barrier for holes is 0.66 eV above one group's measured value. Nitrogen moves the valence edge, and this design may miss by another amount.", "quench_ps": 13.8, "partly_crystallised": false, "strongest_bragg_peak_of_the_cations": 0.155, "barriers_ev": {"electrons": 2.683, "holes": 0.276}, "r2scan_gap_at_one_k_point_ev": 1.21, "largest_force_left_ev_angstrom": 0.105, "structure_from_learned_potential": {"lattice_angstrom": [[9.567, 5.524, 0.0], [-9.567, 5.524, 0.0], [0.0, 0.0, 46.215]], "sites_fractional": [["Ga", 0.9932, 0.4947, 0.6047], ["Ga", 0.17, 0.8389, 0.6053], ["Ga", 0.0054, 0.0048, 0.6035], ["Ga", 0.1623, 0.3339, 0.6065], ["Ga", 0.3351, 0.6721, 0.61], ["Ga", 0.3287, 0.1707, 0.6046], ["Ga", 0.5002, 0.5022, 0.6003], ["Ga", 0.6601, 0.8329, 0.6077], ["Ga", 0.5018, 0.009, 0.6051], ["Ga", 0.6728, 0.3435, 0.6068], ["Ga", 0.8407, 0.6809, 0.612], ["Ga", 0.8281, 0.1615, 0.6097], ["N", 0.1669, 0.6667, 0.5946], ["N", 0.3345, 0.005, 0.5918], ["N", 0.1679, 0.175, 0.5908], ["N", 0.3326, 0.504, 0.594], ["N", 0.4969, 0.8369, 0.594], ["N", 0.501, 0.3356, 0.593], ["N", 0.6685, 0.6695, 0.5943], ["N", 0.8294, 0.9967, 0.5936], ["N", 0.6704, 0.1741, 0.5933], ["N", 0.8363, 0.5138, 0.5931], ["N", 0.0044, 0.8375, 0.5921], ["N", 0.994, 0.3259, 0.5925], ["Ga", 0.167, 0.6667, 0.5514], ["Ga", 0.3332, 0.0001, 0.5501], ["Ga", 0.1667, 0.1678, 0.5496], ["Ga", 0.3315, 0.5005, 0.5505], ["Ga", 0.4994, 0.8333, 0.5512], ["Ga", 0.5006, 0.3323, 0.55], ["Ga", 0.6699, 0.6691, 0.5509], ["Ga", 0.8325, 0.0003, 0.5512], ["Ga", 0.6685, 0.1681, 0.551], ["Ga", 0.8339, 0.5029, 0.5512], ["Ga", 1.0, 0.8328, 0.5505], ["Ga", 0.9984, 0.331, 0.5507], ["N", 0.0, 0.5, 0.5371], ["N", 0.1667, 0.8333, 0.5371], ["N", 0.0, 0.0, 0.5371], ["N", 0.1667, 0.3333, 0.5371], ["N", 0.3333, 0.6667, 0.5371], ["N", 0.3333, 0.1667, 0.5371], ["N", 0.5, 0.5, 0.5371], ["N", 0.6667, 0.8333, 0.5371], ["N", 0.5, 0.0, 0.5371], ["N", 0.6667, 0.3333, 0.5371], ["N", 0.8333, 0.6667, 0.5371], ["N", 0.8333, 0.1667, 0.5371], ["Ga", 0.0, 0.5, 0.4947], ["Ga", 0.1667, 0.8333, 0.4947], ["Ga", 0.0, 0.0, 0.4947], ["Ga", 0.1667, 0.3333, 0.4947], ["Ga", 0.3333, 0.6667, 0.4947], ["Ga", 0.3333, 0.1667, 0.4947], ["Ga", 0.5, 0.5, 0.4947], ["Ga", 0.6667, 0.8333, 0.4947], ["Ga", 0.5, 0.0, 0.4947], ["Ga", 0.6667, 0.3333, 0.4947], ["Ga", 0.8333, 0.6667, 0.4947], ["Ga", 0.8333, 0.1667, 0.4947], ["N", 0.1667, 0.6667, 0.4809], ["N", 0.3333, 1.0, 0.4809], ["N", 0.1667, 0.1667, 0.4809], ["N", 0.3333, 0.5, 0.4809], ["N", 0.5, 0.8333, 0.4809], ["N", 0.5, 0.3333, 0.4809], ["N", 0.6667, 0.6667, 0.4809], ["N", 0.8333, 1.0, 0.4809], ["N", 0.6667, 0.1667, 0.4809], ["N", 0.8333, 0.5, 0.4809], ["N", 0.0, 0.8333, 0.4809], ["N", 1.0, 0.3333, 0.4809], ["Ga", 0.1667, 0.6667, 0.4385], ["Ga", 0.3333, 1.0, 0.4385], ["Ga", 0.1667, 0.1667, 0.4385], ["Ga", 0.3333, 0.5, 0.4385], ["Ga", 0.5, 0.8333, 0.4385], ["Ga", 0.5, 0.3333, 0.4385], ["Ga", 0.6667, 0.6667, 0.4385], ["Ga", 0.8333, 1.0, 0.4385], ["Ga", 0.6667, 0.1667, 0.4385], ["Ga", 0.8333, 0.5, 0.4385], ["Ga", 0.0, 0.8333, 0.4385], ["Ga", 1.0, 0.3333, 0.4385], ["N", 0.0, 0.5, 0.4247], ["N", 0.1667, 0.8333, 0.4247], ["N", 0.0, 0.0, 0.4247], ["N", 0.1667, 0.3333, 0.4247], ["N", 0.3333, 0.6667, 0.4247], ["N", 0.3333, 0.1667, 0.4247], ["N", 0.5, 0.5, 0.4247], ["N", 0.6667, 0.8333, 0.4247], ["N", 0.5, 0.0, 0.4247], ["N", 0.6667, 0.3333, 0.4247], ["N", 0.8333, 0.6667, 0.4247], ["N", 0.8333, 0.1667, 0.4247], ["Ga", 0.0, 0.5, 0.3823], ["Ga", 0.1667, 0.8333, 0.3823], ["Ga", 0.0, 0.0, 0.3823], ["Ga", 0.1667, 0.3333, 0.3823], ["Ga", 0.3333, 0.6667, 0.3823], ["Ga", 0.3333, 0.1667, 0.3823], ["Ga", 0.5, 0.5, 0.3823], ["Ga", 0.6667, 0.8333, 0.3823], ["Ga", 0.5, 0.0, 0.3823], ["Ga", 0.6667, 0.3333, 0.3823], ["Ga", 0.8333, 0.6667, 0.3823], ["Ga", 0.8333, 0.1667, 0.3823], ["N", 0.1667, 0.6667, 0.3685], ["N", 0.3333, 1.0, 0.3685], ["N", 0.1667, 0.1667, 0.3685], ["N", 0.3333, 0.5, 0.3685], ["N", 0.5, 0.8333, 0.3685], ["N", 0.5, 0.3333, 0.3685], ["N", 0.6667, 0.6667, 0.3685], ["N", 0.8333, 1.0, 0.3685], ["N", 0.6667, 0.1667, 0.3685], ["N", 0.8333, 0.5, 0.3685], ["N", 0.0, 0.8333, 0.3685], ["N", 1.0, 0.3333, 0.3685], ["H", 0.3333, 1.0, 0.3464], ["H", 0.1667, 0.1667, 0.3464], ["H", 0.3333, 0.5, 0.3464], ["H", 0.5, 0.8333, 0.3464], ["H", 0.6667, 0.6667, 0.3464], ["H", 0.6667, 0.1667, 0.3464], ["H", 0.8333, 0.5, 0.3464], ["H", 0.0, 0.8333, 0.3464], ["H", 1.0, 0.3333, 0.3464], ["Ga", 0.9954, 0.4995, 0.0014], ["Ga", 0.1645, 0.8336, 0.0016], ["Ga", 0.9972, 0.9958, 0.001], ["Ga", 0.1643, 0.3293, 0.0036], ["Ga", 0.3307, 0.6614, 0.9994], ["Ga", 0.3322, 0.1658, 0.0011], ["Ga", 0.4993, 0.5026, 0.0015], ["Ga", 0.6623, 0.8358, 0.9993], ["Ga", 0.4931, 0.9989, 0.9967], ["Ga", 0.668, 0.332, 0.0011], ["Ga", 0.8326, 0.6692, 0.9998], ["Ga", 0.8288, 0.1627, 0.9974], ["N", 0.1666, 0.6664, 0.0133], ["N", 0.3333, 0.0005, 0.0138], ["N", 0.1646, 0.1613, 0.0154], ["N", 0.3308, 0.4984, 0.0152], ["N", 0.4928, 0.8328, 0.0127], ["N", 0.5002, 0.3344, 0.0136], ["N", 0.6654, 0.67, 0.0133], ["N", 0.8302, 0.9982, 0.0134], ["N", 0.6614, 0.159, 0.0131], ["N", 0.8317, 0.5035, 0.0146], ["N", 0.9978, 0.8315, 0.0149], ["N", 0.9951, 0.3303, 0.0139], ["Ga", 0.1672, 0.6666, 0.0561], ["Ga", 0.3346, 0.0003, 0.0562], ["Ga", 0.1665, 0.1652, 0.0571], ["Ga", 0.3333, 0.5005, 0.057], ["Ga", 0.499, 0.8339, 0.0555], ["Ga", 0.5003, 0.3335, 0.0563], ["Ga", 0.6672, 0.6678, 0.056], ["Ga", 0.8328, 0.0001, 0.0558], ["Ga", 0.6659, 0.1645, 0.0555], ["Ga", 0.8332, 0.5009, 0.0565], ["Ga", 0.9995, 0.8331, 0.0566], ["Ga", 0.9983, 0.3322, 0.0562], ["N", 0.0, 0.5, 0.07], ["N", 0.1667, 0.8333, 0.07], ["N", 0.0, 0.0, 0.07], ["N", 0.1667, 0.3333, 0.07], ["N", 0.3333, 0.6667, 0.07], ["N", 0.3333, 0.1667, 0.07], ["N", 0.5, 0.5, 0.07], ["N", 0.6667, 0.8333, 0.07], ["N", 0.5, 0.0, 0.07], ["N", 0.6667, 0.3333, 0.07], ["N", 0.8333, 0.6667, 0.07], ["N", 0.8333, 0.1667, 0.07], ["Ga", 0.0, 0.5, 0.1124], ["Ga", 0.1667, 0.8333, 0.1124], ["Ga", 0.0, 0.0, 0.1124], ["Ga", 0.1667, 0.3333, 0.1124], ["Ga", 0.3333, 0.6667, 0.1124], ["Ga", 0.3333, 0.1667, 0.1124], ["Ga", 0.5, 0.5, 0.1124], ["Ga", 0.6667, 0.8333, 0.1124], ["Ga", 0.5, 0.0, 0.1124], ["Ga", 0.6667, 0.3333, 0.1124], ["Ga", 0.8333, 0.6667, 0.1124], ["Ga", 0.8333, 0.1667, 0.1124], ["N", 0.1667, 0.6667, 0.1262], ["N", 0.3333, 1.0, 0.1262], ["N", 0.1667, 0.1667, 0.1262], ["N", 0.3333, 0.5, 0.1262], ["N", 0.5, 0.8333, 0.1262], ["N", 0.5, 0.3333, 0.1262], ["N", 0.6667, 0.6667, 0.1262], ["N", 0.8333, 1.0, 0.1262], ["N", 0.6667, 0.1667, 0.1262], ["N", 0.8333, 0.5, 0.1262], ["N", 0.0, 0.8333, 0.1262], ["N", 1.0, 0.3333, 0.1262], ["Ga", 0.1667, 0.6667, 0.1686], ["Ga", 0.3333, 1.0, 0.1686], ["Ga", 0.1667, 0.1667, 0.1686], ["Ga", 0.3333, 0.5, 0.1686], ["Ga", 0.5, 0.8333, 0.1686], ["Ga", 0.5, 0.3333, 0.1686], ["Ga", 0.6667, 0.6667, 0.1686], ["Ga", 0.8333, 1.0, 0.1686], ["Ga", 0.6667, 0.1667, 0.1686], ["Ga", 0.8333, 0.5, 0.1686], ["Ga", 0.0, 0.8333, 0.1686], ["Ga", 1.0, 0.3333, 0.1686], ["N", 0.0, 0.5, 0.1824], ["N", 0.1667, 0.8333, 0.1824], ["N", 0.0, 0.0, 0.1824], ["N", 0.1667, 0.3333, 0.1824], ["N", 0.3333, 0.6667, 0.1824], ["N", 0.3333, 0.1667, 0.1824], ["N", 0.5, 0.5, 0.1824], ["N", 0.6667, 0.8333, 0.1824], ["N", 0.5, 0.0, 0.1824], ["N", 0.6667, 0.3333, 0.1824], ["N", 0.8333, 0.6667, 0.1824], ["N", 0.8333, 0.1667, 0.1824], ["Ga", 0.0, 0.5, 0.2248], ["Ga", 0.1667, 0.8333, 0.2248], ["Ga", 0.0, 0.0, 0.2248], ["Ga", 0.1667, 0.3333, 0.2248], ["Ga", 0.3333, 0.6667, 0.2248], ["Ga", 0.3333, 0.1667, 0.2248], ["Ga", 0.5, 0.5, 0.2248], ["Ga", 0.6667, 0.8333, 0.2248], ["Ga", 0.5, 0.0, 0.2248], ["Ga", 0.6667, 0.3333, 0.2248], ["Ga", 0.8333, 0.6667, 0.2248], ["Ga", 0.8333, 0.1667, 0.2248], ["N", 0.1667, 0.6667, 0.2386], ["N", 0.3333, 1.0, 0.2386], ["N", 0.1667, 0.1667, 0.2386], ["N", 0.3333, 0.5, 0.2386], ["N", 0.5, 0.8333, 0.2386], ["N", 0.5, 0.3333, 0.2386], ["N", 0.6667, 0.6667, 0.2386], ["N", 0.8333, 1.0, 0.2386], ["N", 0.6667, 0.1667, 0.2386], ["N", 0.8333, 0.5, 0.2386], ["N", 0.0, 0.8333, 0.2386], ["N", 1.0, 0.3333, 0.2386], ["H", 0.3333, 1.0, 0.2607], ["H", 0.1667, 0.1667, 0.2607], ["H", 0.3333, 0.5, 0.2607], ["H", 0.5, 0.8333, 0.2607], ["H", 0.6667, 0.6667, 0.2607], ["H", 0.6667, 0.1667, 0.2607], ["H", 0.8333, 0.5, 0.2607], ["H", 0.0, 0.8333, 0.2607], ["H", 1.0, 0.3333, 0.2607], ["Hf", 0.83, 0.3992, 0.6747], ["O", 0.4998, 0.7416, 0.729], ["Hf", 0.3079, 0.7247, 0.8792], ["O", 0.4675, 0.854, 0.7711], ["Hf", 0.5048, 0.7143, 0.6855], ["O", 0.1174, 0.9012, 0.8305], ["O", 0.6433, 0.5213, 0.8066], ["O", 0.1714, 0.667, 0.9166], ["O", 0.7036, 0.4513, 0.914], ["O", 0.5061, 0.5844, 0.8569], ["O", 0.9831, 0.3537, 0.6962], ["O", 0.0234, 0.0398, 0.6423], ["Al", 0.9252, 0.0881, 0.8864], ["O", 0.6862, 0.1729, 0.9096], ["O", 0.9538, 0.2307, 0.8652], ["Al", 0.0148, 0.1649, 0.9471], ["Hf", 0.2309, 0.0266, 0.7906], ["Al", 0.0458, 0.3897, 0.8844], ["O", 0.052, 0.6183, 0.6802], ["Al", 0.0239, 0.8628, 0.9418], ["O", 0.3044, 0.5357, 0.6983], ["O", 0.1908, 0.8145, 0.7844], ["O", 0.8192, 0.763, 0.8677], ["O", 0.916, 0.4414, 0.8936], ["O", 0.1618, 0.3154, 0.7377], ["Al", 0.499, 0.6706, 0.9401], ["O", 0.778, 0.1035, 0.6487], ["Al", 0.5309, 0.5787, 0.8189], ["O", 0.5383, 0.5458, 0.6927], ["O", 0.9367, 0.7198, 0.9123], ["O", 0.3461, 0.4679, 0.8145], ["N", 0.0194, 0.3021, 0.7992], ["Al", 0.9873, 0.645, 0.7148], ["Al", 0.2267, 0.9391, 0.7206], ["O", 0.4626, 0.9972, 0.954], ["O", 0.2126, 0.0289, 0.7491], ["Al", 0.8552, 0.1401, 0.7838], ["N", 0.8806, 0.7531, 0.6503], ["O", 0.7123, 0.335, 0.9637], ["O", 0.9404, 0.5726, 0.8167], ["Al", 0.7121, 0.6299, 0.7061], ["O", 0.3348, 0.656, 0.6502], ["O", 0.4901, 0.0359, 0.6449], ["O", 0.3623, 0.0545, 0.6959], ["Al", 0.7626, 0.4505, 0.8151], ["O", 0.0004, 0.9991, 0.9604], ["N", 0.1691, 0.9722, 0.911], ["Hf", 0.2019, 0.3817, 0.7802], ["O", 0.5543, 0.7206, 0.7981], ["O", 0.6425, 0.8883, 0.8481], ["O", 0.7339, 0.6234, 0.7436], ["Al", 0.1585, 0.5407, 0.9414], ["O", 0.1751, 0.2994, 0.9642], ["Al", 0.4876, 0.9042, 0.7332], ["O", 0.6936, 0.3514, 0.8459], ["O", 0.0565, 0.1489, 0.9121], ["Hf", 0.357, 0.3973, 0.7165], ["O", 0.8133, 0.5444, 0.6997], ["Hf", 0.6371, 0.2998, 0.8853], ["Hf", 0.0407, 0.1676, 0.8266], ["Al", 0.342, 0.336, 0.9492], ["O", 0.0059, 0.5026, 0.9615], ["O", 0.2972, 0.8286, 0.7287], ["O", 0.6609, 0.2158, 0.6906], ["O", 0.7696, 0.9656, 0.9024], ["Hf", 0.5328, 0.8855, 0.8146], ["O", 0.6776, 0.0886, 0.7966], ["Al", 0.7567, 0.6155, 0.928], ["O", 0.6159, 0.8319, 0.9601], ["O", 0.4284, 0.1119, 0.7957], ["O", 0.5518, 0.9258, 0.694], ["O", 0.9849, 0.1025, 0.6908], ["Al", 0.628, 0.0652, 0.6693], ["O", 0.0373, 0.6041, 0.7452], ["Al", 0.2053, 0.7064, 0.7577], ["O", 0.8528, 0.705, 0.9602], ["Hf", 0.8428, 0.9194, 0.6663], ["O", 0.062, 0.8277, 0.7031], ["O", 0.0615, 0.3774, 0.9231], ["O", 0.4776, 0.5023, 0.9614], ["Hf", 0.0221, 0.8602, 0.8719], ["O", 0.4377, 0.4941, 0.7591], ["O", 0.9749, 0.4384, 0.6425], ["Al", 0.3183, 0.4595, 0.8529], ["O", 0.0219, 0.0363, 0.8639], ["Al", 0.0121, 0.6205, 0.8998], ["O", 0.6916, 0.3461, 0.7809], ["O", 0.6989, 0.3795, 0.645], ["Al", 0.1415, 0.1788, 0.6651], ["N", 0.2138, 0.5218, 0.8701], ["O", 0.2669, 0.2421, 0.6919], ["O", 0.3374, 0.3519, 0.9129], ["Al", 0.4528, 0.6789, 0.765], ["O", 0.3012, 0.1567, 0.6438], ["O", 0.343, 0.1765, 0.9596], ["Hf", 0.6247, 0.9762, 0.9292], ["O", 0.4346, 0.1907, 0.8857], ["O", 0.8841, 0.0241, 0.8059], ["Al", 0.5194, 0.1841, 0.7143], ["Al", 0.5864, 0.1585, 0.7787], ["O", 0.0987, 0.7193, 0.8689], ["O", 0.1953, 0.8679, 0.6465], ["Al", 0.0385, 0.7677, 0.6659], ["Hf", 0.8414, 0.3273, 0.9372], ["O", 0.5436, 0.0901, 0.7422], ["Hf", 0.6059, 0.4609, 0.7635], ["N", 0.4858, 0.7887, 0.907], ["N", 0.8427, 0.1549, 0.9561], ["O", 0.6343, 0.664, 0.9187], ["Hf", 0.2483, 0.1799, 0.8908], ["O", 0.1913, 0.1863, 0.7973], ["O", 0.3242, 0.6233, 0.9587], ["O", 0.1656, 0.8683, 0.9624], ["O", 0.162, 0.3363, 0.6472], ["O", 0.5064, 0.3237, 0.7294], ["Al", 0.9893, 0.2183, 0.7195], ["Al", 0.338, 0.0334, 0.6581], ["Hf", 0.1322, 0.7275, 0.8232], ["O", 0.7363, 0.7966, 0.6986], ["O", 0.6433, 0.8167, 0.648], ["O", 0.8649, 0.1458, 0.7463], ["N", 0.3444, 0.796, 0.8367], ["Hf", 0.1484, 0.4924, 0.6705], ["Al", 0.3057, 0.0092, 0.9421], ["O", 0.2644, 0.5914, 0.7696], ["Hf", 0.6478, 0.7698, 0.8791], ["O", 0.236, 0.2774, 0.8557]]}, "structure_after_r2scan": {"lattice_angstrom": [[9.567, 5.524, 0.0], [-9.567, 5.524, 0.0], [0.0, 0.0, 46.215]], "sites_fractional": [["Ga", 0.9952, 0.4938, 0.6052], ["Ga", 0.1716, 0.8385, 0.6057], ["Ga", 0.0069, 0.0041, 0.6037], ["Ga", 0.1641, 0.333, 0.6069], ["Ga", 0.3365, 0.6711, 0.6101], ["Ga", 0.3306, 0.1694, 0.6049], ["Ga", 0.5018, 0.5016, 0.6008], ["Ga", 0.6625, 0.8323, 0.6082], ["Ga", 0.5037, 0.008, 0.6055], ["Ga", 0.6746, 0.3425, 0.6074], ["Ga", 0.8433, 0.6805, 0.6123], ["Ga", 0.83, 0.1609, 0.6101], ["N", 0.1682, 0.6663, 0.5947], ["N", 0.3365, 0.004, 0.5919], ["N", 0.1699, 0.1744, 0.5909], ["N", 0.334, 0.5032, 0.5939], ["N", 0.4991, 0.8363, 0.5941], ["N", 0.5028, 0.335, 0.5932], ["N", 0.6702, 0.669, 0.5944], ["N", 0.831, 0.9964, 0.5936], ["N", 0.672, 0.1732, 0.5934], ["N", 0.8379, 0.5121, 0.5933], ["N", 0.0066, 0.8375, 0.5921], ["N", 0.9959, 0.3254, 0.5926], ["Ga", 0.167, 0.6666, 0.5517], ["Ga", 0.3334, 1.0, 0.5503], ["Ga", 0.1668, 0.1679, 0.5498], ["Ga", 0.3316, 0.5004, 0.5508], ["Ga", 0.4996, 0.8333, 0.5515], ["Ga", 0.5008, 0.3322, 0.5503], ["Ga", 0.6702, 0.6691, 0.5512], ["Ga", 0.8326, 0.0003, 0.5514], ["Ga", 0.6686, 0.1681, 0.5513], ["Ga", 0.8342, 0.5029, 0.5515], ["Ga", 0.0003, 0.8328, 0.5507], ["Ga", 0.9985, 0.3308, 0.551], ["N", 0.0, 0.5, 0.5371], ["N", 0.1667, 0.8333, 0.5371], ["N", 0.0, 0.0, 0.5371], ["N", 0.1667, 0.3333, 0.5371], ["N", 0.3333, 0.6667, 0.5371], ["N", 0.3333, 0.1667, 0.5371], ["N", 0.5, 0.5, 0.5371], ["N", 0.6667, 0.8333, 0.5371], ["N", 0.5, 0.0, 0.5371], ["N", 0.6667, 0.3333, 0.5371], ["N", 0.8333, 0.6667, 0.5371], ["N", 0.8333, 0.1667, 0.5371], ["Ga", 0.0, 0.5, 0.4947], ["Ga", 0.1667, 0.8333, 0.4947], ["Ga", 0.0, 0.0, 0.4947], ["Ga", 0.1667, 0.3333, 0.4947], ["Ga", 0.3333, 0.6667, 0.4947], ["Ga", 0.3333, 0.1667, 0.4947], ["Ga", 0.5, 0.5, 0.4947], ["Ga", 0.6667, 0.8333, 0.4947], ["Ga", 0.5, 0.0, 0.4947], ["Ga", 0.6667, 0.3333, 0.4947], ["Ga", 0.8333, 0.6667, 0.4947], ["Ga", 0.8333, 0.1667, 0.4947], ["N", 0.1667, 0.6667, 0.4809], ["N", 0.3333, 1.0, 0.4809], ["N", 0.1667, 0.1667, 0.4809], ["N", 0.3333, 0.5, 0.4809], ["N", 0.5, 0.8333, 0.4809], ["N", 0.5, 0.3333, 0.4809], ["N", 0.6667, 0.6667, 0.4809], ["N", 0.8333, 1.0, 0.4809], ["N", 0.6667, 0.1667, 0.4809], ["N", 0.8333, 0.5, 0.4809], ["N", 0.0, 0.8333, 0.4809], ["N", 1.0, 0.3333, 0.4809], ["Ga", 0.1667, 0.6667, 0.4385], ["Ga", 0.3333, 1.0, 0.4385], ["Ga", 0.1667, 0.1667, 0.4385], ["Ga", 0.3333, 0.5, 0.4385], ["Ga", 0.5, 0.8333, 0.4385], ["Ga", 0.5, 0.3333, 0.4385], ["Ga", 0.6667, 0.6667, 0.4385], ["Ga", 0.8333, 1.0, 0.4385], ["Ga", 0.6667, 0.1667, 0.4385], ["Ga", 0.8333, 0.5, 0.4385], ["Ga", 0.0, 0.8333, 0.4385], ["Ga", 1.0, 0.3333, 0.4385], ["N", 0.0, 0.5, 0.4247], ["N", 0.1667, 0.8333, 0.4247], ["N", 0.0, 0.0, 0.4247], ["N", 0.1667, 0.3333, 0.4247], ["N", 0.3333, 0.6667, 0.4247], ["N", 0.3333, 0.1667, 0.4247], ["N", 0.5, 0.5, 0.4247], ["N", 0.6667, 0.8333, 0.4247], ["N", 0.5, 0.0, 0.4247], ["N", 0.6667, 0.3333, 0.4247], ["N", 0.8333, 0.6667, 0.4247], ["N", 0.8333, 0.1667, 0.4247], ["Ga", 0.0, 0.5, 0.3823], ["Ga", 0.1667, 0.8333, 0.3823], ["Ga", 0.0, 0.0, 0.3823], ["Ga", 0.1667, 0.3333, 0.3823], ["Ga", 0.3333, 0.6667, 0.3823], ["Ga", 0.3333, 0.1667, 0.3823], ["Ga", 0.5, 0.5, 0.3823], ["Ga", 0.6667, 0.8333, 0.3823], ["Ga", 0.5, 0.0, 0.3823], ["Ga", 0.6667, 0.3333, 0.3823], ["Ga", 0.8333, 0.6667, 0.3823], ["Ga", 0.8333, 0.1667, 0.3823], ["N", 0.1667, 0.6667, 0.3685], ["N", 0.3333, 1.0, 0.3685], ["N", 0.1667, 0.1667, 0.3685], ["N", 0.3333, 0.5, 0.3685], ["N", 0.5, 0.8333, 0.3685], ["N", 0.5, 0.3333, 0.3685], ["N", 0.6667, 0.6667, 0.3685], ["N", 0.8333, 1.0, 0.3685], ["N", 0.6667, 0.1667, 0.3685], ["N", 0.8333, 0.5, 0.3685], ["N", 0.0, 0.8333, 0.3685], ["N", 1.0, 0.3333, 0.3685], ["H", 0.3333, 1.0, 0.3464], ["H", 0.1667, 0.1667, 0.3464], ["H", 0.3333, 0.5, 0.3464], ["H", 0.5, 0.8333, 0.3464], ["H", 0.6667, 0.6667, 0.3464], ["H", 0.6667, 0.1667, 0.3464], ["H", 0.8333, 0.5, 0.3464], ["H", 0.0, 0.8333, 0.3464], ["H", 1.0, 0.3333, 0.3464], ["Ga", 0.9959, 0.4979, 0.0013], ["Ga", 0.1646, 0.832, 0.0016], ["Ga", 0.9976, 0.9944, 0.0007], ["Ga", 0.1653, 0.3281, 0.0037], ["Ga", 0.3313, 0.6598, 0.9993], ["Ga", 0.3321, 0.1636, 0.0011], ["Ga", 0.4996, 0.5006, 0.0015], ["Ga", 0.6627, 0.8337, 0.9994], ["Ga", 0.4932, 0.997, 0.9966], ["Ga", 0.6684, 0.3304, 0.0009], ["Ga", 0.833, 0.6676, 0.9997], ["Ga", 0.8291, 0.1608, 0.9974], ["N", 0.1673, 0.6651, 0.0133], ["N", 0.3336, 0.9989, 0.0139], ["N", 0.165, 0.1597, 0.0154], ["N", 0.3316, 0.4973, 0.0154], ["N", 0.4933, 0.8313, 0.0127], ["N", 0.5004, 0.3324, 0.0137], ["N", 0.6658, 0.6681, 0.0134], ["N", 0.8307, 0.9963, 0.0135], ["N", 0.6616, 0.1574, 0.0131], ["N", 0.8324, 0.5022, 0.0146], ["N", 0.998, 0.8303, 0.0149], ["N", 0.9962, 0.3292, 0.014], ["Ga", 0.1673, 0.6665, 0.0559], ["Ga", 0.3346, 0.0002, 0.0561], ["Ga", 0.1664, 0.165, 0.0569], ["Ga", 0.3333, 0.5004, 0.0569], ["Ga", 0.4989, 0.8338, 0.0553], ["Ga", 0.5003, 0.3333, 0.0561], ["Ga", 0.6672, 0.6677, 0.0559], ["Ga", 0.8329, 0.9999, 0.0556], ["Ga", 0.6658, 0.1642, 0.0553], ["Ga", 0.8333, 0.5009, 0.0563], ["Ga", 0.9994, 0.8331, 0.0565], ["Ga", 0.9984, 0.3321, 0.0561], ["N", 0.0, 0.5, 0.07], ["N", 0.1667, 0.8333, 0.07], ["N", 0.0, 0.0, 0.07], ["N", 0.1667, 0.3333, 0.07], ["N", 0.3333, 0.6667, 0.07], ["N", 0.3333, 0.1667, 0.07], ["N", 0.5, 0.5, 0.07], ["N", 0.6667, 0.8333, 0.07], ["N", 0.5, 0.0, 0.07], ["N", 0.6667, 0.3333, 0.07], ["N", 0.8333, 0.6667, 0.07], ["N", 0.8333, 0.1667, 0.07], ["Ga", 0.0, 0.5, 0.1124], ["Ga", 0.1667, 0.8333, 0.1124], ["Ga", 0.0, 0.0, 0.1124], ["Ga", 0.1667, 0.3333, 0.1124], ["Ga", 0.3333, 0.6667, 0.1124], ["Ga", 0.3333, 0.1667, 0.1124], ["Ga", 0.5, 0.5, 0.1124], ["Ga", 0.6667, 0.8333, 0.1124], ["Ga", 0.5, 0.0, 0.1124], ["Ga", 0.6667, 0.3333, 0.1124], ["Ga", 0.8333, 0.6667, 0.1124], ["Ga", 0.8333, 0.1667, 0.1124], ["N", 0.1667, 0.6667, 0.1262], ["N", 0.3333, 1.0, 0.1262], ["N", 0.1667, 0.1667, 0.1262], ["N", 0.3333, 0.5, 0.1262], ["N", 0.5, 0.8333, 0.1262], ["N", 0.5, 0.3333, 0.1262], ["N", 0.6667, 0.6667, 0.1262], ["N", 0.8333, 1.0, 0.1262], ["N", 0.6667, 0.1667, 0.1262], ["N", 0.8333, 0.5, 0.1262], ["N", 0.0, 0.8333, 0.1262], ["N", 1.0, 0.3333, 0.1262], ["Ga", 0.1667, 0.6667, 0.1686], ["Ga", 0.3333, 1.0, 0.1686], ["Ga", 0.1667, 0.1667, 0.1686], ["Ga", 0.3333, 0.5, 0.1686], ["Ga", 0.5, 0.8333, 0.1686], ["Ga", 0.5, 0.3333, 0.1686], ["Ga", 0.6667, 0.6667, 0.1686], ["Ga", 0.8333, 1.0, 0.1686], ["Ga", 0.6667, 0.1667, 0.1686], ["Ga", 0.8333, 0.5, 0.1686], ["Ga", 0.0, 0.8333, 0.1686], ["Ga", 1.0, 0.3333, 0.1686], ["N", 0.0, 0.5, 0.1824], ["N", 0.1667, 0.8333, 0.1824], ["N", 0.0, 0.0, 0.1824], ["N", 0.1667, 0.3333, 0.1824], ["N", 0.3333, 0.6667, 0.1824], ["N", 0.3333, 0.1667, 0.1824], ["N", 0.5, 0.5, 0.1824], ["N", 0.6667, 0.8333, 0.1824], ["N", 0.5, 0.0, 0.1824], ["N", 0.6667, 0.3333, 0.1824], ["N", 0.8333, 0.6667, 0.1824], ["N", 0.8333, 0.1667, 0.1824], ["Ga", 0.0, 0.5, 0.2248], ["Ga", 0.1667, 0.8333, 0.2248], ["Ga", 0.0, 0.0, 0.2248], ["Ga", 0.1667, 0.3333, 0.2248], ["Ga", 0.3333, 0.6667, 0.2248], ["Ga", 0.3333, 0.1667, 0.2248], ["Ga", 0.5, 0.5, 0.2248], ["Ga", 0.6667, 0.8333, 0.2248], ["Ga", 0.5, 0.0, 0.2248], ["Ga", 0.6667, 0.3333, 0.2248], ["Ga", 0.8333, 0.6667, 0.2248], ["Ga", 0.8333, 0.1667, 0.2248], ["N", 0.1667, 0.6667, 0.2386], ["N", 0.3333, 1.0, 0.2386], ["N", 0.1667, 0.1667, 0.2386], ["N", 0.3333, 0.5, 0.2386], ["N", 0.5, 0.8333, 0.2386], ["N", 0.5, 0.3333, 0.2386], ["N", 0.6667, 0.6667, 0.2386], ["N", 0.8333, 1.0, 0.2386], ["N", 0.6667, 0.1667, 0.2386], ["N", 0.8333, 0.5, 0.2386], ["N", 0.0, 0.8333, 0.2386], ["N", 1.0, 0.3333, 0.2386], ["H", 0.3333, 1.0, 0.2607], ["H", 0.1667, 0.1667, 0.2607], ["H", 0.3333, 0.5, 0.2607], ["H", 0.5, 0.8333, 0.2607], ["H", 0.6667, 0.6667, 0.2607], ["H", 0.6667, 0.1667, 0.2607], ["H", 0.8333, 0.5, 0.2607], ["H", 0.0, 0.8333, 0.2607], ["H", 1.0, 0.3333, 0.2607], ["Hf", 0.8351, 0.3968, 0.6753], ["O", 0.5068, 0.7396, 0.7294], ["Hf", 0.3081, 0.7161, 0.8794], ["O", 0.4585, 0.8432, 0.771], ["Hf", 0.5099, 0.7114, 0.6862], ["O", 0.1211, 0.8954, 0.8307], ["O", 0.6481, 0.5204, 0.8069], ["O", 0.172, 0.6583, 0.9166], ["O", 0.7058, 0.4451, 0.9142], ["O", 0.5104, 0.5804, 0.8571], ["O", 0.9883, 0.3494, 0.6963], ["O", 0.0251, 0.0402, 0.6422], ["Al", 0.9282, 0.0805, 0.8862], ["O", 0.6867, 0.1668, 0.9098], ["O", 0.9576, 0.2236, 0.8653], ["Al", 0.0167, 0.1663, 0.9466], ["Hf", 0.2368, 0.0182, 0.7915], ["Al", 0.0477, 0.3809, 0.8849], ["O", 0.0574, 0.6159, 0.6805], ["Al", 0.0248, 0.8597, 0.9417], ["O", 0.311, 0.5335, 0.6985], ["O", 0.189, 0.8065, 0.7844], ["O", 0.8234, 0.7617, 0.8688], ["O", 0.9191, 0.4349, 0.8938], ["O", 0.1679, 0.311, 0.7377], ["Al", 0.501, 0.6663, 0.9401], ["O", 0.7803, 0.1019, 0.6488], ["Al", 0.5351, 0.5775, 0.819], ["O", 0.5452, 0.5448, 0.6933], ["O", 0.9392, 0.7136, 0.9125], ["O", 0.351, 0.4647, 0.8147], ["N", 0.0253, 0.2946, 0.7996], ["Al", 0.9928, 0.6427, 0.7155], ["Al", 0.2323, 0.9367, 0.7211], ["O", 0.4632, 0.9934, 0.9544], ["O", 0.2259, 0.0287, 0.7498], ["Al", 0.8615, 0.1318, 0.7839], ["N", 0.8852, 0.7513, 0.6505], ["O", 0.7139, 0.3337, 0.9638], ["O", 0.9375, 0.5618, 0.8175], ["Al", 0.7185, 0.6277, 0.7068], ["O", 0.337, 0.6532, 0.6499], ["O", 0.4932, 0.0344, 0.6453], ["O", 0.3671, 0.0529, 0.6962], ["Al", 0.7597, 0.443, 0.816], ["O", 0.0016, 0.9975, 0.9603], ["N", 0.1703, 0.9663, 0.9112], ["Hf", 0.2067, 0.3755, 0.7806], ["O", 0.5561, 0.718, 0.7982], ["O", 0.6382, 0.8817, 0.8482], ["O", 0.7439, 0.6201, 0.7439], ["Al", 0.1589, 0.5328, 0.9415], ["O", 0.1777, 0.2975, 0.9644], ["Al", 0.4906, 0.8999, 0.7335], ["O", 0.6871, 0.3424, 0.8464], ["O", 0.0583, 0.1429, 0.9121], ["Hf", 0.3628, 0.3937, 0.7168], ["O", 0.82, 0.5434, 0.6996], ["Hf", 0.6344, 0.2912, 0.8859], ["Hf", 0.0472, 0.1595, 0.8266], ["Al", 0.3439, 0.3324, 0.9492], ["O", 0.0073, 0.4977, 0.9616], ["O", 0.3012, 0.8247, 0.7281], ["O", 0.6651, 0.2136, 0.6911], ["O", 0.7716, 0.961, 0.9023], ["Hf", 0.5296, 0.8798, 0.8147], ["O", 0.6841, 0.0809, 0.796], ["Al", 0.7589, 0.6107, 0.9278], ["O", 0.6173, 0.8269, 0.9603], ["O", 0.4331, 0.0909, 0.798], ["O", 0.5568, 0.9234, 0.6943], ["O", 0.9907, 0.0997, 0.6912], ["Al", 0.6311, 0.0634, 0.6698], ["O", 0.0464, 0.6005, 0.7451], ["Al", 0.2149, 0.7045, 0.758], ["O", 0.8534, 0.7013, 0.9602], ["Hf", 0.8473, 0.9184, 0.6671], ["O", 0.0668, 0.8257, 0.7036], ["O", 0.0593, 0.3667, 0.924], ["O", 0.4792, 0.4985, 0.9615], ["Hf", 0.027, 0.8551, 0.8722], ["O", 0.4448, 0.492, 0.7591], ["O", 0.9799, 0.4374, 0.6428], ["Al", 0.3227, 0.4539, 0.8531], ["O", 0.0292, 0.0319, 0.8642], ["Al", 0.0136, 0.6143, 0.8998], ["O", 0.6879, 0.3373, 0.782], ["O", 0.7029, 0.376, 0.6455], ["Al", 0.146, 0.1771, 0.6651], ["N", 0.2174, 0.5129, 0.8712], ["O", 0.2728, 0.2415, 0.6915], ["O", 0.3374, 0.3476, 0.913], ["Al", 0.4552, 0.6732, 0.7653], ["O", 0.303, 0.153, 0.6439], ["O", 0.3443, 0.1731, 0.9598], ["Hf", 0.6275, 0.9716, 0.9291], ["O", 0.4334, 0.1795, 0.8882], ["O", 0.8913, 0.0163, 0.8057], ["Al", 0.5238, 0.181, 0.7151], ["Al", 0.59, 0.1504, 0.7795], ["O", 0.0994, 0.711, 0.8688], ["O", 0.1983, 0.8663, 0.6467], ["Al", 0.0424, 0.7645, 0.6665], ["Hf", 0.8412, 0.3243, 0.937], ["O", 0.5468, 0.0854, 0.7427], ["Hf", 0.6125, 0.4596, 0.7639], ["N", 0.4869, 0.7828, 0.9075], ["N", 0.8424, 0.1515, 0.9563], ["O", 0.6361, 0.659, 0.9188], ["Hf", 0.2489, 0.1751, 0.8911], ["O", 0.1994, 0.1809, 0.7977], ["O", 0.3245, 0.6181, 0.9589], ["O", 0.1661, 0.866, 0.9626], ["O", 0.1663, 0.335, 0.6473], ["O", 0.5124, 0.3217, 0.7297], ["Al", 0.9955, 0.2155, 0.72], ["Al", 0.3413, 0.0315, 0.6587], ["Hf", 0.13, 0.718, 0.8232], ["O", 0.7431, 0.7945, 0.6992], ["O", 0.6482, 0.8153, 0.6483], ["O", 0.8707, 0.1409, 0.7464], ["N", 0.3407, 0.7833, 0.8367], ["Hf", 0.1539, 0.4914, 0.6714], ["Al", 0.3068, 0.0053, 0.9419], ["O", 0.2672, 0.583, 0.7693], ["Hf", 0.6497, 0.7655, 0.8791], ["O", 0.2441, 0.2722, 0.8553]]}, "definitions": "The barrier for holes is the channel's valence edge less the insulator's, and that for electrons is the insulator's conduction edge less the channel's. By our own rule, the glass's valence edge passes over one filled level for every 20 anions, which in oxides usually puts it 0.2 to 0.7 eV under the highest, and with nitrogen can put it further. Its conduction edge passes over up to as many empty levels that are spread over fewer than ten atoms.", "run_times": ["r²SCAN and HSE06 on the channel's crystal (4 atoms): 11 s on 16 vCPUs (Intel Xeon).", "melt, quench and vibrations of the glass with PET-MAD, 6 runs (118 atoms): 2,426 to 2,753 s each on 4 vCPUs (AMD EPYC).", "r²SCAN relaxation of the glass in the DFT code, 6 runs (118 atoms): 127 to 663 s each on 16 vCPUs (AMD EPYC, Intel Xeon).", "levels of the glass in the DFT code, once with HSE06 and twice with dielectric-dependent PBE0, 6 runs (118 atoms): 351 to 636 s each on 16 vCPUs (AMD EPYC, Intel Xeon).", "melt and quench of the insulator on the channel with PET-MAD, 10 runs (295 atoms): 734 to 1,758 s each on 16 vCPUs (AMD EPYC, Intel Xeon).", "r²SCAN relaxation of the stack in the DFT code, 10 runs (385 atoms): 354 to 720 s each on 16 vCPUs (AMD EPYC, Intel Xeon)."]}